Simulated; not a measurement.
{"formula": "HgAl2Te4", "space_group": "I-4", "property": "band gap under pressure", "method": {"name": "r²SCAN+rVV10, from cells of slightly less and more volume with the shape and atoms relaxed, at 0 K", "program": "dft", "known_error": "In our tests of r²SCAN on nine mostly stiff crystals without moments, the gap's dE/d ln V was on average 1.0 eV from the measured one and its dE/dP 7 meV per GPa, though a soft crystal's error per GPa can be many times that."}, "notes": ["The slopes leave out spin–orbit coupling, which can change them.", "The remaining notes are on the crystal's structure and ground state.", "The gap in r²SCAN+rVV10 is typically 20 to 30% too narrow, by our tests.", "With spin–orbit coupling a gap in r²SCAN+rVV10 is usually too narrow, so it needn't be nearer the real one than the gap without."], "structure": {"cell": {"a": 6.176, "c": 11.795}, "sites": [["Hg", "2a", 0, 0, 0], ["Al", "2b", 0, 0, 0.5], ["Al", "2c", 0, 0.5, 0.25], ["Te", "8g", 0.2243, 0.2465, 0.6386]], "relaxed_in": "r²SCAN+rVV10", "starting_structure": "a calculated one from the Materials Project"}, "values": {"gap_slope_with_pressure_meV_per_GPa": null, "gap_slope_with_log_volume_eV": null, "least_direct_gap_slope_with_log_volume_eV": -1.7, "hydrostatic_bulk_modulus_GPa": 33.6}, "ground_state": {"method": "r²SCAN+rVV10", "program": "dft", "energy_above_hull_meV_per_atom": 0, "band_gap_eV": 1.53, "band_gap_with_spin_orbit_eV": 1.27, "magnetic_order": "none"}, "notes_on_the_results": {"notes": ["With 2% less and more volume (steps of 0.02 in ln V), and the shape and atoms relaxed, the pressure changes by +0.71 and −0.64 GPa, which is a bulk modulus of 33.6 GPa. Each 1% of volume changes a by 0.38% and c by 0.24%.", "The r²SCAN+rVV10 gap changes by −58 meV when squeezed and by +2 meV when stretched. Those make no single slope, as the bottom of the conduction bands moves to another k-point when stretched. The squeezed side alone gives a dE/d ln V of 2.89 eV and the stretched side 0.11, and neither counts as a result.", "The least direct gap changes by +31 meV when squeezed and by −37 meV when stretched, so its dE/d ln V is −1.70 eV and its dE/dP is 50.6 meV per GPa."]}, "run_times": {"this_property": ["r²SCAN+rVV10 relaxation in a fixed cell, 5 runs (7 atoms, 200 k-points): from 9 s (3 steps) to 36 s (4 steps) on 16 vCPUs, summing to 80 s.", "r²SCAN+rVV10 single point with band energies, 3 runs (7 atoms): from 14 s (36 k-points, bands at 37 k-points) to 16 s (4×4×4 k-mesh, bands at 37 k-points) on 4 vCPUs (AMD EPYC), summing to 46 s.", "Together these used 24 vCPU-minutes."]}}